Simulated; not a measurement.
{"formula": "Li4AgCrCl8", "space_group": "Cmmm", "property": "magnetic ordering temperature, exchange couplings and magnons", "method": {"name": "r²SCAN+U (U = 1 eV on Cr) fit to collinear orders' energies, with a classical Monte Carlo", "program": "The DFT code and UppASD 6.0.2", "known_error": "On oxides and fluorides with a U it was mostly too low, and came within a quarter of the measured ordering temperature for 7 of 9 in our first test but only 1 of 11 in a second, where it gave 0.1 to 2 times the measured one, and it was far too high for a ferromagnetic iodide."}, "notes": ["These values belong to the calculated collinear order, which may well not be the real one, and another order would have others.", "The couplings are from the energies of collinear orders, with the relaxed crystal held. 10 runs were made, in cells of up to 28 atoms. The k-meshes have 24 points.", "The Curie–Weiss temperature is much rougher than an ordering temperature, and can have the wrong sign where couplings compete.", "With the same couplings, quantum spins S would have mean-field and Curie–Weiss temperatures (S + 1)/S times as large as these classical ones.", "With a U the couplings and magnons may still be too strong. Classical spins order too low, which can hide that in the temperature.", "The remaining notes are on the crystal's structure and ground state.", "In our tests on five chlorides and bromides, the gap in r²SCAN with a U was up to 1.5 eV too narrow.", "r²SCAN+U can choose the wrong magnetic order, or give one to a crystal that really has none."], "caution": "Some of these results are doubtful; see the notes after them.", "structure": {"cell": {"a": 7.227, "b": 10.198, "c": 7.522}, "sites": [["Li", "8m", 0.25, 0.25, 0.2329], ["Ag", "2a", 0, 0, 0], ["Cr", "2d", 0, 0, 0.5], ["Cl", "4i", 0, 0.2655, 0], ["Cl", "4j", 0, 0.2317, 0.5], ["Cl", "8o", 0.2361, 0, 0.2823]], "relaxed_in": "r²SCAN+U (U = 1 eV on Cr)", "starting_structure": "a calculated one, made by putting other elements into a structure from the Materials Project or the Crystallography Open Database and relaxing it with the learned potential PET-OMat"}, "values": {"curie_temperature_K": null}, "ground_state": {"method": "r²SCAN+U", "program": "dft", "energy_above_hull_meV_per_atom": 15, "magnetic_order": "ferromagnetic", "kind_of_order_is_decided_in_this_method": false}, "notes_on_the_results": {"notes": ["The fit is too poor for any of the figures below to be given as a value. Such a misfit comes from couplings of more than two spins, from orbitals that are filled differently in different orders, or from longer couplings than could be fitted.", "They are fitted to E = −Σ J e·e over pairs of unit vectors, so a positive J favours parallel spins. There are 3 couplings, out to 7.5 Å, which take in those of longer bonds. Of the couplings, 2 are too small to tell from none, and taken as none. The fit misses the energies by 0.06 meV per spin, where those energies span 0.54 meV per spin. The spins are Cr 3.0 μB, by the orders' net moments.", "The chief couplings in meV, each with the first atom's number of such neighbours: Cr–Cr +0.11 (4 at 6.25 Å).", "All of one atom's couplings add up to: Cr +0.46 meV.", "In the model this order is stable against every small turn, so no spiral, canting or other order lies lower.", "In a classical Monte Carlo (UppASD) it orders at 0.74 K, against 1.8 K in mean field. In one direction its order has next to no stiffness, since its layers or chains are hardly coupled or since couplings cancel, and a lone layer or chain of such spins never quite orders. So the Monte Carlo's figure is only an estimate: the temperature at which the order spreads across the finite sample that was simulated, or across one of its layers. Whether and where the real crystal orders would depend on its anisotropy and on quantum fluctuations, which are left out. The Curie–Weiss temperature is +1.8 K for these classical spins.", "Magnons, by UppASD's linear spin-wave theory without anisotropy: their band is 0.61 meV wide, and some spins twist almost freely, at least in one direction, so no stiffness is given for the long waves.", "The remaining notes are on the crystal's structure and ground state.", "The magnetic order is undecided, since the lowest states are too close to rank with confidence."]}, "run_times": {"this_property": ["r²SCAN+U single point, 4 runs (28 atoms, 24 k-points, spin-polarised): 10 to 23 s each on 16 vCPUs (Intel Xeon), summing to 79 s.", "r²SCAN+U single point, 6 runs (28 atoms, 24 k-points, spin-polarised): 23 to 42 s each on 4 vCPUs (Intel Xeon), summing to 3.4 min.", "UppASD, classical Heisenberg Monte Carlo temperature scan with the model's ground state and spin waves (1 spin and 2 couplings per cell, supercells of some thousands of spins): 24 s on 16 vCPUs (AMD EPYC).", "Together these used 41 vCPU-minutes."]}}